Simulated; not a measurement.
{"formula": "C6H18MgN4O12S2", "space_group": "P-1", "property": "band gap", "method": {"name": "HSE06, without phonons or spin–orbit coupling, but for the values that name the coupling", "program": "dft", "known_error": "In our tests on crystals of molecules or rare-gas atoms, HSE06's gap was 2 to 4.6 eV narrower than our G₀W₀'s and 3.8 narrower than one measured band gap, though 0.3 above one edge of absorption."}, "notes": ["Coordinates of k are in the reciprocal axes of the conventional cell."], "values": {"band_gap_eV": 6.17, "gap_type": "indirect", "valence_top_at": "zone-boundary point k = (0, 0.5, 0.5)", "conduction_bottom_at": "Γ", "least_direct_gap_eV": 6.2, "least_direct_gap_at": "Γ", "band_gap_with_spin_orbit_eV": 6.18}, "structure": {"cell": {"a": 6.934, "b": 7.622, "c": 8.419, "alpha": 73.9, "beta": 74.73, "gamma": 75.29}, "sites": [["N", "2i", 0.2762, 0.5583, 0.6411], ["N", "2i", 0.3397, 0.4111, 0.7596], ["H", "2i", -0.0032, 0.6961, 0.9101], ["H", "2i", 0.0044, 0.8538, 0.3343], ["H", "2i", 0.1178, 0.6195, 0.0529], ["H", "2i", 0.1838, 0.9651, 0.2583], ["H", "2i", 0.1507, 0.5635, 0.5976], ["H", "2i", 0.2931, 0.1877, 0.8388], ["H", "2i", 0.4031, 0.9841, 0.8268], ["H", "2i", 0.3596, 0.8176, 0.5052], ["H", "2i", 0.4172, 0.6509, 0.1175], ["Mg", "1a", 0, 0, 0], ["C", "2i", 0.3899, 0.6888, 0.597], ["C", "2i", 0.4599, 0.3791, 0.3084], ["C", "2i", 0.4986, 0.5525, 0.2086], ["O", "2i", 0.0821, 0.7308, 0.9675], ["O", "2i", 0.0895, 0.9092, 0.2295], ["O", "2i", 0.1124, 0.2953, 0.4795], ["O", "2i", 0.1709, 0.3819, 0.1732], ["O", "2i", 0.2838, 0.055, 0.8875], ["O", "2i", 0.3443, 0.0813, 0.3148], ["S", "2i", 0.2584, 0.2772, 0.3207]], "relaxed_in": "r²SCAN+rVV10", "starting_structure": "a measured one from the Crystallography Open Database"}, "ground_state": {"method": "r²SCAN+rVV10", "program": "dft", "energy_above_hull_meV_per_atom": 163, "band_gap_eV": 5.18, "magnetic_order": "none"}, "notes_on_the_results": {"notes": ["The gap with spin–orbit coupling is HSE06's, plus the 0.01 eV that the coupling adds to the gap in r²SCAN on this structure.", "The remaining notes are on the crystal's structure and ground state.", "Its volume ends 5% smaller than in the measured structure from which it began. The calculation leaves out thermal and zero-point expansion."]}, "run_times": {"this_property": ["HSE06 single point with band energies (43 atoms, 18 k-points, bands at 6 k-points): 22 s on 16 vCPUs (AMD EPYC).", "r²SCAN single point, 2 runs (43 atoms): 7 s (24 k-points) and 10 s (100 k-points) on 16 vCPUs (AMD EPYC).", "r²SCAN single point with band energies, 2 runs (43 atoms, 24 k-points): 9 s (bands at 124 k-points) and 19 s (bands at 29 k-points) on 16 vCPUs.", "r²SCAN+SOC single point with band energies (43 atoms, 24 k-points, with a search for the band edges over many further k-points): 20 s on 16 vCPUs (AMD EPYC).", "Together these used 23 vCPU-minutes.", "Of these, the runs added for a study of the band edges with spin–orbit coupling (methods run: r²SCAN, r²SCAN+SOC) used 17 vCPU-minutes.", "A calculation may also rest on runs that weren't added for it."]}}